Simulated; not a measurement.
{"series": "Wet etching by HF, with 4 further water molecules: Si–OSiH₃, with F or OSiH₃ on the centre", "what_changes": "the number of OSiH₃ groups on the centre", "about": "These values are gathered from the members' own records, and the series may have further members that aren't given here. A pair of members is compared in the methods that have both. The methods disagree on it if two put it in opposite orders, each by more than any stated margin, and it's otherwise too close to tell if one is within that margin. Signs are counted likewise. A percentage is null where the mean size is within the margin. Agreement between methods doesn't show that they're right.", "quantities": [{"quantity": "the free-energy barrier at 25 °C, in kJ/mol, as the largest rise from the separate reactants, their complex or an intermediate", "methods_and_checks": ["Each cluster is a free molecule, whose name gives the bond that breaks after a dash, or as atoms 1 and 2 of its SMILES, and one step's rate isn't a film's etch rate. The functionals' values are def2-TZVPD single points by PySCF 2.15.1, in SMD water unless another continuum is named, on B3LYP-D4's structures, which a learned potential proposed, and with B3LYP-D4's vibrations. Any CCSD(T) is Psi4 1.11's DLPNO, with MP2's correction to the basis limit and ωB97M-V's solvation. The separate reactants are the cluster alone, and the etchant with its waters, each at 1 mol/L but for water, which is pure. Every method's barrier is along the path whose top is the lowest found by ωB97M-V, though it may start from a minimum beside that path, and every method's highest free energy is on that same path, which needn't be the lowest by the other methods. These calculations missed their check against measurements. ωB97M-V's barriers are 13 kJ/mol (17%) off on average for molecules in water, and order 49 of 53 clearly different pairs rightly, but its differences are about as far off as the measured ones are large. Against films' etch rates it's 27 kJ/mol (30%) off for Si, Ge and their compounds, and 44 (54%) too low for metals' oxides. It orders only 24 of 35 clear pairs of films rightly, and wrongly makes nitride faster than silica in dilute HF, and Ge slower than Si in H₂O₂."], "members": [{"member": "SiF₃–OSiH₃", "note": "Associative.", "ωB97M-V": 26.6, "PBE0-D3(BJ)": 28.4, "r²SCAN-D4": 25.5, "LC-ωPBE-D3(BJ)": 27.9, "CCSD(T)": 30.0, "ωB97M-V in C-PCM": 35.2}, {"member": "Si(OSiH₃)F₂–OSiH₃", "note": "Associative.", "ωB97M-V": 42.3, "PBE0-D3(BJ)": 53.1, "r²SCAN-D4": 36.6, "LC-ωPBE-D3(BJ)": 48.2}]}, {"quantity": "the path's highest free energy above the separate reactants at 25 °C, in kJ/mol", "methods_and_checks": ["Each cluster is a free molecule, whose name gives the bond that breaks after a dash, or as atoms 1 and 2 of its SMILES, and one step's rate isn't a film's etch rate. The functionals' values are def2-TZVPD single points by PySCF 2.15.1, in SMD water unless another continuum is named, on B3LYP-D4's structures, which a learned potential proposed, and with B3LYP-D4's vibrations. Any CCSD(T) is Psi4 1.11's DLPNO, with MP2's correction to the basis limit and ωB97M-V's solvation. The separate reactants are the cluster alone, and the etchant with its waters, each at 1 mol/L but for water, which is pure. Every method's barrier is along the path whose top is the lowest found by ωB97M-V, though it may start from a minimum beside that path, and every method's highest free energy is on that same path, which needn't be the lowest by the other methods. These calculations missed their check against measurements. ωB97M-V's barriers are 13 kJ/mol (17%) off on average for molecules in water, and order 49 of 53 clearly different pairs rightly, but its differences are about as far off as the measured ones are large. Against films' etch rates it's 27 kJ/mol (30%) off for Si, Ge and their compounds, and 44 (54%) too low for metals' oxides. It orders only 24 of 35 clear pairs of films rightly, and wrongly makes nitride faster than silica in dilute HF, and Ge slower than Si in H₂O₂."], "members": [{"member": "SiF₃–OSiH₃", "ωB97M-V": 25.5, "PBE0-D3(BJ)": 28.4, "r²SCAN-D4": 21.2, "LC-ωPBE-D3(BJ)": 27.2, "CCSD(T)": 30.0, "ωB97M-V in C-PCM": 35.2}, {"member": "Si(OSiH₃)F₂–OSiH₃", "ωB97M-V": 42.3, "PBE0-D3(BJ)": 53.1, "r²SCAN-D4": 36.6, "LC-ωPBE-D3(BJ)": 48.2}]}, {"quantity": "the free energy of the whole reaction with the neutral reagent, between separate molecules with no explicit water at 25 °C, in kJ/mol", "methods_and_checks": ["Each cluster is a free molecule, whose name gives the bond that breaks after a dash, or as atoms 1 and 2 of its SMILES, and one step's rate isn't a film's etch rate. The functionals' values are def2-TZVPD single points by PySCF 2.15.1, in SMD water unless another continuum is named, on B3LYP-D4's structures, which a learned potential proposed, and with B3LYP-D4's vibrations. Any CCSD(T) is Psi4 1.11's DLPNO, with MP2's correction to the basis limit and ωB97M-V's solvation. The separate reactants are the cluster alone, and the etchant with its waters, each at 1 mol/L but for water, which is pure.", "Against eight measured equilibria, ωB97M-V's net reactions are 28 kJ/mol (109%) too favourable for the four in which HF replaces a borate's OH, and 6 (47%) off on average for the rest.", "Against the NBS tables (Wagman et al., J. Phys. Chem. Ref. Data 11, Suppl. 2, 1982), ωB97M-V in SMD hydrates a lone HF 14 kJ/mol (43%) too weakly, and a water 4 kJ/mol (16%) too strongly, which by itself makes the side with HF too high."], "members": [{"member": "SiF₃–OSiH₃", "ωB97M-V": -10.3, "PBE0-D3(BJ)": -9.0, "r²SCAN-D4": -14.7, "LC-ωPBE-D3(BJ)": -5.9, "CCSD(T)": -10.4, "ωB97M-V in C-PCM": -7.1}, {"member": "Si(OSiH₃)F₂–OSiH₃", "ωB97M-V": -13.7, "PBE0-D3(BJ)": -11.6, "r²SCAN-D4": -17.3, "LC-ωPBE-D3(BJ)": -9.1, "CCSD(T)": -13.4, "ωB97M-V in C-PCM": -10.6}], "agreement": {"margin": 4.0, "all methods": {"on_each_member's_sign": {"agree": 2, "disagree": 0}, "on_each_pair's_order": {"agree": 0, "disagree": 0, "too_close_to_tell": 1}}, "PBE0-D3(BJ) against ωB97M-V": {"on_each_member's_sign": {"agree": 2, "disagree": 0}, "on_each_pair's_order": {"agree": 0, "disagree": 0, "too_close_to_tell": 1}, "mean_difference": 1.7, "mean_absolute_difference_as_percent_of_the_mean_size": 14.2, "mean_absolute_difference_in_changes_between_members_as_percent_of_their_mean_size": null}, "r²SCAN-D4 against ωB97M-V": {"on_each_member's_sign": {"agree": 2, "disagree": 0}, "on_each_pair's_order": {"agree": 0, "disagree": 0, "too_close_to_tell": 1}, "mean_difference": -4.0, "mean_absolute_difference_as_percent_of_the_mean_size": 33.3, "mean_absolute_difference_in_changes_between_members_as_percent_of_their_mean_size": null}, "LC-ωPBE-D3(BJ) against ωB97M-V": {"on_each_member's_sign": {"agree": 2, "disagree": 0}, "on_each_pair's_order": {"agree": 0, "disagree": 0, "too_close_to_tell": 1}, "mean_difference": 4.5, "mean_absolute_difference_as_percent_of_the_mean_size": 37.5, "mean_absolute_difference_in_changes_between_members_as_percent_of_their_mean_size": null}, "CCSD(T) against ωB97M-V": {"on_each_member's_sign": {"agree": 2, "disagree": 0}, "on_each_pair's_order": {"agree": 0, "disagree": 0, "too_close_to_tell": 1}, "mean_difference": 0.1, "mean_absolute_difference_as_percent_of_the_mean_size": 1.7, "mean_absolute_difference_in_changes_between_members_as_percent_of_their_mean_size": null}, "ωB97M-V in C-PCM against ωB97M-V": {"on_each_member's_sign": {"agree": 2, "disagree": 0}, "on_each_pair's_order": {"agree": 0, "disagree": 0, "too_close_to_tell": 1}, "mean_difference": 3.15, "mean_absolute_difference_as_percent_of_the_mean_size": 26.3, "mean_absolute_difference_in_changes_between_members_as_percent_of_their_mean_size": null}}}]}